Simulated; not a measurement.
{"formula": "Ge", "space_group": "Fd-3m", "property": "the elastic constants, and the bulk, shear and Young's moduli", "method": {"name": "small strains, starting from the crystal as relaxed in revPBE+D3", "program": "our DFT code", "run_in": "revPBE+D3", "as_run": ["Our DFT code strained the relaxed crystal, in revPBE+D3."], "in_general": "The cell is strained slightly along each independent direction, its atoms are relaxed, and the elastic constants are read from the stresses, in the ground state's own method and magnetic order. The moduli are Hill's means for a dense polycrystal at 0 K. They say how a perfect crystal gives at first, and nothing of when it yields or breaks. Our DFT code, VASP or ABINIT gives the forces and stresses, and our own scripts fit the constants to them. Outside our DFT code they also relax the atoms, and they correct VASP's stress for its cutoff."}, "notes": ["Our DFT code strained the relaxed crystal, in revPBE+D3."], "structure": {"origin_choice": 2, "cell": {"a": 5.68}, "sites": [["Ge", "8a", 0.125, 0.125, 0.125]], "relaxed_in": "revPBE+D3", "starting_structure": "a measured one from the Crystallography Open Database"}, "values": {"bulk_modulus_in_GPa": 65, "shear_modulus_in_GPa": 49, "Young's_modulus_in_GPa": 117}, "notes_on_the_results": {"notes": ["Elastic constants in GPa (atoms relaxed under strains of about 2%): C₁₁ = 111, C₁₂ = 41.2, C₄₄ = 61.4.", "A polycrystal, by Hill's mean: bulk modulus 64.6 GPa, shear modulus 49.0 GPa, Young's modulus 117 GPa, Poisson's ratio 0.20."]}, "run_times": {"this_calculation": ["Our DFT code, revPBE+D3 relaxation in a fixed cell for the elastic constants, 2 runs (2 atoms, 20×20×20 k-mesh): 8 s (3 steps) and 13 s (2 steps) on 16 vCPUs (Intel Xeon)."]}}